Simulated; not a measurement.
{"formula": "LaMn2CmO6", "space_group": "Pmc2_1", "property": "magnetic ordering temperature, exchange couplings and magnons", "method": {"name": "r²SCAN+U (U = 1.7 eV on Mn) fit to collinear orders' energies, with a classical Monte Carlo", "program": "The DFT code and UppASD 6.0.2", "known_error": "On oxides and fluorides with a U it was mostly too low, and came within a quarter of the measured ordering temperature for 7 of 9 in our first test but only 1 of 11 in a second, where it gave 0.1 to 2 times the measured one, and it was far too high for a ferromagnetic iodide."}, "notes": ["The couplings are from the energies of collinear orders, with the relaxed crystal held. 25 runs were made, in cells of up to 40 atoms. The k-meshes have 36 to 72 points.", "The Curie–Weiss temperature is much rougher than an ordering temperature, and can have the wrong sign where couplings compete.", "With a U the couplings and magnons may still be too strong. Classical spins order too low, which can hide that in the temperature.", "The remaining notes are on the crystal's structure and ground state.", "Nearly all the compounds of Cm from which the hull is built are copies of like elements' compounds, so a missing competing phase is likelier than usual.", "In our tests on oxides, the gap in r²SCAN with a U missed measured ones by 0.5 eV on average, and was about as often too wide as too narrow.", "r²SCAN+U can choose the wrong magnetic order, or give one to a crystal that really has none."], "structure": {"cell": {"a": 7.634, "b": 5.47, "c": 5.829}, "sites": [["La", "2a", 0, 0.2387, 0], ["Mn", "4c", 0.2535, 0.2483, 0.4401], ["Cm", "2b", 0.5, 0.2641, 0.8698], ["O", "2a", 0, 0.329, 0.4247], ["O", "2b", 0.5, 0.1534, 0.4674], ["O", "4c", 0.2105, 0.0343, 0.755], ["O", "4c", 0.2992, 0.4676, 0.1262]], "relaxed_in": "r²SCAN+U (U = 1.7 eV on Mn)", "starting_structure": "a guess, made by putting other elements into another crystal's structure, with its cell estimated from like compounds, by learned potentials and a fit to DFT's volumes"}, "values": {"curie_temperature_K": null}, "ground_state": {"method": "r²SCAN+U", "program": "dft", "energy_above_hull_meV_per_atom": 5, "magnetic_order": "ferrimagnetic"}, "notes_on_the_results": {"notes": ["Because of the f moments of Cm, none of the figures below is given as a value.", "They are fitted to E = −Σ J e·e over pairs of unit vectors, so a positive J favours parallel spins. There are 16 couplings, out to 5.6 Å, which take in those of longer bonds. Of the couplings, 1 is too small to tell from none, and taken as none. The fit misses the energies by 0.15 meV per spin, where those energies span 64 meV per spin. The spins are Mn 4.0 and Cm 7.0 μB, by the orders' net moments. Spin–orbit coupling is left out, and the functional describes the f moments of Cm badly, so what follows may be far from the truth.", "The chief couplings in meV, each with the first atom's number of such neighbours and how their spins lie: Mn–Cm −6.0 (1 at 3.13 Å, opposed), −4.3 (1 at 3.29 Å, opposed), −2.6 (1 at 3.40 Å, opposed), −2.8 (1 at 3.82 Å, opposed); Mn–Mn +6.0 (1 at 3.76 Å, parallel), +4.3 (1 at 3.87 Å, parallel), +17.7 (2 at 3.98 Å, parallel), +17.1 (2 at 4.01 Å, parallel), −2.1 (2 at 5.48 Å, parallel), −0.19 (2 at 5.48 Å, parallel), −0.28 (2 at 5.50 Å, parallel), −0.5 (2 at 5.55 Å, parallel), −0.40 (2 at 5.57 Å, parallel); Cm–Cm −2.1 (2 at 3.89 Å, parallel), −0.9 (2 at 4.10 Å, parallel).", "All of one atom's couplings add up to: Mn +88.8, Cm +25.2 meV. In such a sum each counts as positive where it favours this order. In the model, parallel spins lie 21 meV per spin above this order, with the structure held.", "In the model this order is stable against every small turn, so no spiral, canting or other order lies lower.", "In a classical Monte Carlo (UppASD) it orders at 199 K, against 305 K in mean field. The Curie–Weiss temperature is +13 K for these classical spins. In a ferrimagnet the Curie–Weiss temperature describes only the susceptibility far above the transition, and says little about the transition itself.", "Magnons, by UppASD's linear spin-wave theory without anisotropy: their band is 88 meV wide, and the long waves' energy doesn't go as the square of their wavevector, so no stiffness is given for them.", "With the same couplings, quantum spins that all had one S would have mean-field and Curie–Weiss temperatures (S + 1)/S times as large as these classical ones. But the model's moments differ in size, and if the real spins do too, no such factor holds."]}, "run_times": {"this_property": ["r²SCAN+U single point, 2 runs (20 atoms, 72 k-points, spin-polarised): 2.0 to 2.1 min each on 4 vCPUs (Intel Xeon).", "r²SCAN+U single point, 23 runs (spin-polarised): from 46 s (40 atoms, 36 k-points) to 3.6 min (40 atoms, 45 k-points) on 16 vCPUs (Intel Xeon), summing to 36 min.", "UppASD, classical Heisenberg Monte Carlo temperature scan with the model's ground state and spin waves (6 spins and 52 couplings per cell, supercells of some thousands of spins): 21 s on 16 vCPUs (Intel Xeon).", "Together these used 9.9 vCPU-hours."]}}